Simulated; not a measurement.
{"series": "Reduction of Ru(IV) with n × fluoride, at a net charge of 0, to Ru(III), with a proton for each electron", "what_changes": "the number of ligands, n", "about": "These values are gathered from the members' own records, and the series may have further members that aren't given here. A pair of members is compared in the methods that have both. The methods disagree on it if two put it in opposite orders, each by more than any stated margin, and it's otherwise too close to tell if one is within that margin. Signs are counted likewise. A percentage is null where the mean size is within the margin. Agreement between methods doesn't show that they're right.", "quantities": [{"quantity": "standard potential against the hydrogen electrode, in V, with 12 outer waters", "methods_and_checks": ["Single points in def2-TZVPD and SMD water, with any CCSD(T) in a local approximation (DLPNO) and near its basis limit, on B3LYP-D4's structures and vibrations of the lowest forms that a learned potential proposed, at 25 °C. Any CCSD(T) has ωB97M-V's outer waters. All methods share their arrangements, which scatter by about 6 kJ/mol a solute, so small differences between members may be chance. Against 76 potentials that were measured, or follow from measured constants, ωB97M-V's values with 12 outer waters were 0.20 V off on average (34% of their mean size), with a mean error of +0.12. The other methods' average misses were: PBE0-D3(BJ) 0.19, r²SCAN-D4 0.31, CCSD(T) 0.08 (on 12). Between like-charged cases that differ only in the ion or the ligand, the 104 changes were off by 35% of their measured mean size, and 96% of the 83 of 0.2 V or more had the right sign. Within one oxidation state, the 46 changes were off by 14% of their measured mean size, and 100% of the 35 of 0.2 V or more had the right sign. The check of ωB97M-V, whose marks were 0.3 V, 50% and 85%, was passed."], "members": [{"member": "n = 1", "note": "[RuF(OH)₃(H₂O)₂] + H⁺ + e⁻ ⇌ [RuF(OH)₂(H₂O)₃].", "ωB97M-V": 1.05, "PBE0-D3(BJ)": 0.74, "r²SCAN-D4": 0.3}, {"member": "n = 2", "note": "[RuF₂(OH)₂(H₂O)₂] + H⁺ + e⁻ ⇌ [RuF₂(OH)(H₂O)₃].", "ωB97M-V": 1.14, "PBE0-D3(BJ)": 0.79, "r²SCAN-D4": 0.36}, {"member": "n = 3", "note": "[RuF₃(OH)(H₂O)₂] + H⁺ + e⁻ ⇌ [RuF₃(H₂O)₃].", "ωB97M-V": 1.26, "PBE0-D3(BJ)": 0.86, "r²SCAN-D4": 0.43}], "agreement": {"margin": 0.05, "all methods": {"on_each_member's_sign": {"agree": 3, "disagree": 0}, "on_each_pair's_order": {"agree": 2, "disagree": 0, "too_close_to_tell": 1}}, "PBE0-D3(BJ) against ωB97M-V": {"on_each_member's_sign": {"agree": 3, "disagree": 0}, "on_each_pair's_order": {"agree": 2, "disagree": 0, "too_close_to_tell": 1}, "mean_difference": -0.353, "mean_absolute_difference_as_percent_of_the_mean_size": 30.7, "mean_absolute_difference_in_changes_between_members_as_percent_of_their_mean_size": 42.9}, "r²SCAN-D4 against ωB97M-V": {"on_each_member's_sign": {"agree": 3, "disagree": 0}, "on_each_pair's_order": {"agree": 3, "disagree": 0}, "mean_difference": -0.787, "mean_absolute_difference_as_percent_of_the_mean_size": 68.4, "mean_absolute_difference_in_changes_between_members_as_percent_of_their_mean_size": 38.1}}}, {"quantity": "standard potential against the hydrogen electrode, in V, with no outer waters", "methods_and_checks": ["Single points in def2-TZVPD and SMD water, with any CCSD(T) in a local approximation (DLPNO) and near its basis limit, on B3LYP-D4's structures and vibrations of the lowest forms that a learned potential proposed, at 25 °C. Each species' form was chosen by ωB97M-V, allowing for outer waters, and so needn't be its lowest without them, or in another method. Against 76 potentials that were measured, or follow from measured constants, ωB97M-V's values with no outer waters were 0.47 V off on average (83% of their mean size), with a mean error of +0.43. The other methods' average misses were: PBE0-D3(BJ) 0.36, r²SCAN-D4 0.27, LC-ωPBE-D3(BJ) 0.44, CCSD(T) 0.29 (on 12). Between like-charged cases that differ only in the ion or the ligand, the 104 changes were off by 29% of their measured mean size, and 99% of the 83 of 0.2 V or more had the right sign. Within one oxidation state, the 46 changes were off by 18% of their measured mean size, and 100% of the 35 of 0.2 V or more had the right sign. The check of ωB97M-V, whose marks were 0.3 V, 50% and 85%, was missed."], "members": [{"member": "n = 1", "note": "[RuF(OH)₃(H₂O)₂] + H⁺ + e⁻ ⇌ [RuF(OH)₂(H₂O)₃].", "ωB97M-V": 0.75, "PBE0-D3(BJ)": 0.42, "r²SCAN-D4": -0.02, "LC-ωPBE-D3(BJ)": 0.63}, {"member": "n = 2", "note": "[RuF₂(OH)₂(H₂O)₂] + H⁺ + e⁻ ⇌ [RuF₂(OH)(H₂O)₃].", "ωB97M-V": 0.85, "PBE0-D3(BJ)": 0.51, "r²SCAN-D4": 0.05, "LC-ωPBE-D3(BJ)": 0.73}, {"member": "n = 3", "note": "[RuF₃(OH)(H₂O)₂] + H⁺ + e⁻ ⇌ [RuF₃(H₂O)₃].", "ωB97M-V": 0.95, "PBE0-D3(BJ)": 0.61, "r²SCAN-D4": 0.13, "LC-ωPBE-D3(BJ)": 0.83}], "agreement": {"margin": 0.05, "all methods": {"on_each_member's_sign": {"agree": 1, "disagree": 0, "too_close_to_tell": 2}, "on_each_pair's_order": {"agree": 3, "disagree": 0}}, "PBE0-D3(BJ) against ωB97M-V": {"on_each_member's_sign": {"agree": 3, "disagree": 0}, "on_each_pair's_order": {"agree": 3, "disagree": 0}, "mean_difference": -0.337, "mean_absolute_difference_as_percent_of_the_mean_size": 39.6, "mean_absolute_difference_in_changes_between_members_as_percent_of_their_mean_size": 5.0}, "r²SCAN-D4 against ωB97M-V": {"on_each_member's_sign": {"agree": 1, "disagree": 0, "too_close_to_tell": 2}, "on_each_pair's_order": {"agree": 3, "disagree": 0}, "mean_difference": -0.797, "mean_absolute_difference_as_percent_of_the_mean_size": 93.7, "mean_absolute_difference_in_changes_between_members_as_percent_of_their_mean_size": 25.0}, "LC-ωPBE-D3(BJ) against ωB97M-V": {"on_each_member's_sign": {"agree": 3, "disagree": 0}, "on_each_pair's_order": {"agree": 3, "disagree": 0}, "mean_difference": -0.12, "mean_absolute_difference_as_percent_of_the_mean_size": 14.1, "mean_absolute_difference_in_changes_between_members_as_percent_of_their_mean_size": 0.0}}}]}